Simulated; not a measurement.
{"formula": "CuSO4", "space_group": "Pnma", "property": "a structure, formation energy and energy above competing phases from up to four learned potentials", "method": {"name": "a look by learned potentials, starting from the crystal as relaxed in r²SCAN+U (U = 3 eV on Cu)", "program": "UPET 0.3.1; MACE 0.3.16; ASE 3.30", "run_in": "the learned potential PET-OMATPES", "as_run": ["Learned potentials relaxed the crystal again, with its symmetry kept, so the structure and all values here come from their relaxations and not from DFT's. They give no moments and no gap. This is PET-OMATPES's structure."], "in_general": "Up to four learned potentials, and not DFT, relax the crystal, its elements and its likeliest competing phases: PET-MAD 1.6 and PET-OMATPES, which learned r²SCAN, and PET-OMat and MACE-MPA-0, which learned PBE. The first that suits it gives the values. None has dispersion or tells magnetic orders apart. For nine in ten dense, nonmagnetic crystals, volume was within 1% of r²SCAN's, and energy above competing phases within 25 meV per atom. ASE relaxes each structure, and our own scripts compare their energies. A gas is taken as a solid, with a fixed correction to r²SCAN's gas in the potentials that learned that functional."}, "notes": ["potential | learned from | space group | volume (Å³ per atom) | formation energy (eV per atom) | height above the lowest mixture (meV per atom) | height above the formula's lowest other listed structure (meV per atom)", "PET-OMATPES learned plain r²SCAN, with no Hubbard U and no fitted references, so its energies aren't on the scale of a ground state in r²SCAN+U.", "Fixed settings of the potentials' relaxations of a crystal and its competing phases, unless a run says otherwise: BFGS moves the atoms and the cell together, in steps of up to 0.15 Å, until the forces are under 0.003 eV/Å or ten energies in a row lie within 0.04 meV per atom. It stops after 300 steps, or fewer in a cell of over 20 atoms, and has then settled only if its energy moved by under 2 meV per atom in the last fifth of those steps."], "values": {"volume_in_a_learned_potential_at_its_own_relaxed_structure_in_Å³_per_atom": 11.22, "formation_energy_in_a_learned_potential_at_its_own_relaxed_structures_in_eV_per_atom": -1.214, "energy_above_competing_phases_in_a_learned_potential_at_its_own_relaxed_structures_in_meV_per_atom": -65}, "structure": {"cell": {"a": 8.424, "b": 6.659, "c": 4.842}, "sites": [["Cu", "4a", 0, 0, 0], ["S", "4c", 0.1827, 0.25, 0.4514], ["O", "4c", 0.1314, 0.25, 0.7388], ["O", "4c", 0.3633, 0.25, 0.4334], ["O", "8d", 0.1306, 0.0651, 0.3118]], "relaxed_in": "r²SCAN+U (U = 3 eV on Cu)", "starting_structure": "a measured one from the Crystallography Open Database"}, "notes_on_the_results": {"notes": ["Learned potentials relaxed the crystal again, with its symmetry kept, so the structure and all values here come from their relaxations and not from DFT's. They give no moments and no gap. This is PET-OMATPES's structure.", "Relaxed CuSO₄: space group Pnma, 24 atoms in the primitive cell, 11.22 Å³ per atom, 3.94 g/cm³", "{\"group\": \"Pnma\", \"cell\": {\"a\": 8.397, \"b\": 6.602, \"c\": 4.858}, \"sites\": [[\"Cu\", \"4a\", 0, 0, 0], [\"S\", \"4c\", 0.1826, 0.25, 0.4509], [\"O\", \"4c\", 0.132, 0.25, 0.7361], [\"O\", \"4c\", 0.3641, 0.25, 0.4316], [\"O\", \"8d\", 0.1308, 0.0642, 0.3115]]}", "Neighbours: Cu has 6 O (2 at 1.92, 2 at 2.03 and 2 at 2.37 Å) [CuO₆ octahedron, uneven bonds, angles 78 to 102°]. S has 4 O (1 at 1.45, 2 at 1.47 and 1 at 1.53 Å). O1 has 1 S at 1.45 Å and 2 Cu at 2.37 Å. O2 has 1 S at 1.53 Å and 2 Cu at 2.03 Å. O3 has 1 S at 1.47 Å and 1 Cu at 1.92 Å (S–O–Cu 136°). The shortest Cu–Cu distance is 3.30 Å.", "PET-OMATPES | r²SCAN | Pnma | 11.22 | −1.214 | −65 | −13", "PET-OMat | PBE | Pnma | 11.92 | −1.046 | −39 | 10", "MACE-MPA-0 | PBE | Pnma | 12.22 | −0.983 | −31 | 18", "Each potential's energies are on its own scale. It relaxed the elements too, and the listed phases that were likeliest to compete: 2 compounds of other formulas and 2 other structures of this formula. In PET-OMATPES the energy above these competing phases is −65 meV per atom, which is the height above the mixture.", "PET-MAD is left out, since it learned from calculations without spin. Given the above, the following numbers count as no result, and can be far off. PET-MAD gave a volume of 11.44 Å³ per atom, a formation energy of −1.154 eV per atom, a height of −54 meV per atom above the lowest mixture and a height of −17 meV per atom above the formula's lowest other listed structure.", "In each potential, the lowest mixture is 56% CuS₂O₇ (structure by analogy, space group P-1) and 44% Cu₂O(SO₄) (from the Materials Project, space group C2/m), by atoms. In each potential, the formula's lowest other listed structure is CuSO₄ (from Alexandria, space group C2/c).", "Relaxing the crystal took 28 steps in PET-OMATPES (from PET-MAD's result), 27 steps in PET-OMat and 29 steps in MACE-MPA-0."]}, "run_times": {"this_calculation": ["The learned potentials MACE-MPA-0, PET-MAD, PET-OMat and PET-OMATPES, relaxation in each, 10 runs: from 28 s (1 atom) to 1.9 min (32 atoms) on 4 vCPUs (AMD EPYC), summing to 10 min."]}}